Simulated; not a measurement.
{"series": "A metal's adatom takes a ligand from the terrace and desorbs (the element that it takes: F; the atoms of that element that it already has: 3; its other ligands, which are O atoms: 1; the atoms of that element on the cell's terrace: 4)", "what_changes": "the metal and its face", "about": "These values are gathered from the members' own records, and the series may have further members that aren't given here. A pair of members is compared in the methods that have both. The methods disagree on it if two put it in opposite orders, each by more than any stated margin, and it's otherwise too close to tell if one is within that margin. Signs are counted likewise. A percentage is null where the mean size is within the margin. Agreement between methods doesn't show that they're right.", "quantities": [{"quantity": "the reaction energy of the ligand's uptake, to the lowest adsorbed product found, in eV", "methods_and_checks": ["Plane-wave PAW DFT on slabs in the DFT code, with no zero-point terms. A learned potential proposed the structures, r²SCAN+rVV10 converged them, and any other method is a single point on those. This sort of step hasn't been checked against measurements. In a related check of 14 measured bonds of H, O, Cl and I atoms to metals, r²SCAN+rVV10 overbound by a mean 12% (28% in the four with a halogen), where RPBE erred by 5%. RPBE has no dispersion term, so can put a state that dispersion binds, as it does a large adsorbed molecule, far too high. The methods' agreement is therefore also counted without it."], "members": [{"member": "Mo on Mo(110)", "note": "Its own record lists a doubt. It counts from a form of the surface 0.30 eV below the prepared one. One of its adsorbed product's ligands still sits in a hollow of the terrace.", "r²SCAN+rVV10": 0.72, "rev-vdW-DF2": 0.66, "RPBE": 0.69}, {"member": "W on W(110)", "note": "Its own record lists a doubt. It counts from a form of the surface 0.14 eV below the prepared one.", "r²SCAN+rVV10": 0.87, "rev-vdW-DF2": 0.79, "RPBE": 0.79}], "agreement": {"margin": 0.03, "all methods but RPBE": {"on_each_member's_sign": {"agree": 2, "disagree": 0}, "on_each_pair's_order": {"agree": 1, "disagree": 0}}, "all methods": {"on_each_member's_sign": {"agree": 2, "disagree": 0}, "on_each_pair's_order": {"agree": 1, "disagree": 0}}, "rev-vdW-DF2 against r²SCAN+rVV10": {"on_each_member's_sign": {"agree": 2, "disagree": 0}, "on_each_pair's_order": {"agree": 1, "disagree": 0}, "mean_difference": -0.07, "mean_absolute_difference_as_percent_of_the_mean_size": 8.8, "mean_absolute_difference_in_changes_between_members_as_percent_of_their_mean_size": 13.3}, "RPBE against r²SCAN+rVV10": {"on_each_member's_sign": {"agree": 2, "disagree": 0}, "on_each_pair's_order": {"agree": 1, "disagree": 0}, "mean_difference": -0.055, "mean_absolute_difference_as_percent_of_the_mean_size": 6.9, "mean_absolute_difference_in_changes_between_members_as_percent_of_their_mean_size": 33.3}}}, {"quantity": "the desorption energy of the lowest adsorbed product found, in eV", "methods_and_checks": ["Plane-wave PAW DFT on slabs in the DFT code, with no zero-point terms. A learned potential proposed the structures, r²SCAN+rVV10 converged them, and any other method is a single point on those. This sort of step hasn't been checked against measurements. In a related check of 14 measured bonds of H, O, Cl and I atoms to metals, r²SCAN+rVV10 overbound by a mean 12% (28% in the four with a halogen), where RPBE erred by 5%. RPBE has no dispersion term, so can put a state that dispersion binds, as it does a large adsorbed molecule, far too high. The methods' agreement is therefore also counted without it."], "members": [{"member": "Mo on Mo(110)", "note": "Its own record lists a doubt. One of its adsorbed product's ligands still sits in a hollow of the terrace.", "r²SCAN+rVV10": 4.39, "rev-vdW-DF2": 3.78, "RPBE": 2.12}, {"member": "W on W(110)", "note": "Its own record lists a doubt.", "r²SCAN+rVV10": 3.54, "rev-vdW-DF2": 2.99, "RPBE": 1.51}], "agreement": {"margin": 0.03, "all methods but RPBE": {"on_each_member's_sign": {"agree": 2, "disagree": 0}, "on_each_pair's_order": {"agree": 1, "disagree": 0}}, "all methods": {"on_each_member's_sign": {"agree": 2, "disagree": 0}, "on_each_pair's_order": {"agree": 1, "disagree": 0}}, "rev-vdW-DF2 against r²SCAN+rVV10": {"on_each_member's_sign": {"agree": 2, "disagree": 0}, "on_each_pair's_order": {"agree": 1, "disagree": 0}, "mean_difference": -0.58, "mean_absolute_difference_as_percent_of_the_mean_size": 14.6, "mean_absolute_difference_in_changes_between_members_as_percent_of_their_mean_size": 7.1}, "RPBE against r²SCAN+rVV10": {"on_each_member's_sign": {"agree": 2, "disagree": 0}, "on_each_pair's_order": {"agree": 1, "disagree": 0}, "mean_difference": -2.15, "mean_absolute_difference_as_percent_of_the_mean_size": 54.2, "mean_absolute_difference_in_changes_between_members_as_percent_of_their_mean_size": 28.2}}}, {"quantity": "the reaction energy, to the product in the gas, in eV", "methods_and_checks": ["Plane-wave PAW DFT on slabs in the DFT code, with no zero-point terms. A learned potential proposed the structures, r²SCAN+rVV10 converged them, and any other method is a single point on those. This sort of step hasn't been checked against measurements. In a related check of 14 measured bonds of H, O, Cl and I atoms to metals, r²SCAN+rVV10 overbound by a mean 12% (28% in the four with a halogen), where RPBE erred by 5%. RPBE has no dispersion term, so can put a state that dispersion binds, as it does a large adsorbed molecule, far too high. The methods' agreement is therefore also counted without it."], "members": [{"member": "Mo on Mo(110)", "note": "Its own record lists a doubt. It counts from a form of the surface 0.30 eV below the prepared one. One of its adsorbed product's ligands still sits in a hollow of the terrace.", "r²SCAN+rVV10": 5.11, "rev-vdW-DF2": 4.44, "RPBE": 2.81}, {"member": "W on W(110)", "note": "Its own record lists a doubt. It counts from a form of the surface 0.14 eV below the prepared one.", "r²SCAN+rVV10": 4.41, "rev-vdW-DF2": 3.78, "RPBE": 2.3}], "agreement": {"margin": 0.03, "all methods but RPBE": {"on_each_member's_sign": {"agree": 2, "disagree": 0}, "on_each_pair's_order": {"agree": 1, "disagree": 0}}, "all methods": {"on_each_member's_sign": {"agree": 2, "disagree": 0}, "on_each_pair's_order": {"agree": 1, "disagree": 0}}, "rev-vdW-DF2 against r²SCAN+rVV10": {"on_each_member's_sign": {"agree": 2, "disagree": 0}, "on_each_pair's_order": {"agree": 1, "disagree": 0}, "mean_difference": -0.65, "mean_absolute_difference_as_percent_of_the_mean_size": 13.7, "mean_absolute_difference_in_changes_between_members_as_percent_of_their_mean_size": 5.7}, "RPBE against r²SCAN+rVV10": {"on_each_member's_sign": {"agree": 2, "disagree": 0}, "on_each_pair's_order": {"agree": 1, "disagree": 0}, "mean_difference": -2.21, "mean_absolute_difference_as_percent_of_the_mean_size": 46.3, "mean_absolute_difference_in_changes_between_members_as_percent_of_their_mean_size": 27.1}}}]}